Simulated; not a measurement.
{"formula": "Zr2Ni2In", "space_group": "P4/mbm", "property": "surface energy and work function", "of": {"face": "(1 1 0)", "termination": "half a plane of In, with Zr at 0.83 Å beneath it as cut"}, "method": {"name": "r²SCAN on a slab", "program": "dft", "known_error": "In our r²SCAN tests, work functions were 0.2 eV too low on average and up to 0.7 (37 faces of 16 crystals), and five elements' mean surface energies within 21% of measurement; compounds' are untested."}, "notes": ["The slab has no spin, so any moment that Ni would take up at the face is left out.", "The surface stress is rough: in our test on one face of a metal, it went from 0.8 to 1.9 N/m with the mesh and the thickness.", "The cut leaves half of one plane on each side, and a face that ends in a whole plane can have very different values.", "The cut breaks 23.7 Zr–In (3.15 Å), 11.9 Ni–In (2.84 Å) and 11.9 Zr–Ni (2.68 Å) bonds per nm², for the two new faces together.", "The slab is bare and stoichiometric. A learned potential (PET-OMat) chose its cut and starting positions, from which r²SCAN relaxed it. A reconstruction may have been missed, and no other thickness was tried."], "structure": {"cell": {"a": 7.178, "c": 3.323}, "sites": [["Zr", "4g", 0.1678, 0.6678, 0], ["Ni", "4h", 0.3751, 0.8751, 0.5], ["In", "2b", 0, 0, 0.5]], "relaxed_in": "r²SCAN", "starting_structure": "a calculated one from the Materials Project", "slab": {"atoms": 30, "thickness_A": 15.2, "surface_cell": {"a": 3.32, "b": 10.15, "gamma": 90.0}}}, "values": {"surface_energy_J_per_m2": 1.87, "work_function_eV": 4.12, "tensile_surface_stress_averaged_over_directions_N_per_m": 1.4, "outer_atoms_move_out_from_slab_middle_A": {"In": -0.05}}, "ground_state": {"method": "r²SCAN", "program": "dft", "energy_above_hull_meV_per_atom": 0, "magnetic_order": "none"}, "notes_on_the_results": {"notes": ["Another cut of this face gives 1.9 J/m², as the mean of its two sides.", "Another cut of this face gives 1.89 J/m², as the mean of its two sides."]}, "run_times": {"this_property": ["The learned potential PET-OMat, first guess at the structure, which DFT may not use (10 atoms): 8 s on 4 vCPUs (Intel Xeon).", "The learned potential PET-OMat, screening and relaxations of candidate slabs, 3 runs (at most 112 atoms): from 44 s (1 face) to 3.5 min (10 faces) on 16 vCPUs (AMD EPYC), summing to 5.1 min.", "r²SCAN relaxation in a fixed cell, 5 runs (cell with vacuum): from 33 s (20 atoms, 66 k-points, 5 steps) to 3.5 min (60 atoms, 22 k-points, 5 steps) on 16 vCPUs, summing to 8.3 min.", "r²SCAN single point, 9 runs: from 18 s (10 atoms, 1,360 k-points) to 2.4 min (60 atoms, 51 k-points, cell with vacuum) on 16 vCPUs (AMD EPYC), summing to 9.2 min.", "Together these used 6.0 vCPU-hours.", "These runs were for 5 cuts of its faces together."]}}